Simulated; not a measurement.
{"conductor": "Nb (bcc)", "boundary": "Σ5 (210)[001] symmetric tilt boundary", "disorientation_deg": 36.9, "series": ["The resistance of grain boundaries in Nb (bcc): symmetric tilt about [001]", "The resistance of grain boundaries in Nb (bcc): symmetric tilt about [11-2]", "The resistance of grain boundaries in Nb (bcc): the misorientation of the (310) twin, on other planes through [001]", "The resistance of the Σ5 (210)[001] symmetric tilt boundary in cubic conductors"], "method": "Landauer transmission at zero bias between two semi-infinite perfect crystals, from plane-wave PAW DFT in our DFT code, in r²SCAN, PBEsol and LAK (the meta-GGA of Lebeda, Aschebrock and Kümmel), all on one structure. The junction's potential comes from a slab of 66 atoms, with about 15 Å or more of each crystal, k-points that span 38 Å or more, a Gaussian smearing of 0.1 eV and no search for lower electronic states. Each crystal's potential comes from a bulk run of its own. The plane waves fade out smoothly around 330 eV in r²SCAN, 300 eV in PBEsol and 570 eV in LAK. The conductance per area, G, is averaged over the electrons' energies at 300 K, with the atoms at rest, and is summed over 550 inequivalent k-points in r²SCAN, which the program refined. With G₁ and G₂ the perfect crystals' ballistic conductances, the specific resistance is 1/G − (1/G₁ + 1/G₂)/2, a formula that takes the arriving electrons' directions to be randomised. 1 fΩ m² is 10⁻¹⁵ Ω m². In r²SCAN, PBEsol and LAK we left out the program's second self-consistent run, at 300 K and on refined k-points.", "structure_found_by": "The clean boundary is flat, ordered and at 0 K. 3,015 trials on interatomic potentials, ranked by the learned potential PET-MAD, proposed its forms. r²SCAN relaxed the best in a periodic bicrystal, whose boundaries are about 13 Å apart, and this is the lowest that ended soundly, or the simplest that ties with it. It was then set between two perfect crystals at r²SCAN's lattice, which were held at the offset of that bicrystal's grains, and r²SCAN relaxed the 19 Å between them again, in a slab with about 7 Å or more of each.", "tests": "On 15 ordered grain boundaries in 11 conductors, 25 Å of each crystal in the slab changed the resistance by at most 0.5%. Relaxing a region about 10 Å thicker around each of those boundaries changed its resistance by at most 2%. As a second code, SIESTA with TBtrans repeated 200 of our smaller ordered boundaries in PBEsol, on the same structures and by the same formula. Of those, 95 had a guest, and 183 were drawn at random. It gave no result on 2 more. Our DFT code's whole resistance differed from SIESTA's by a median 1.3%, and by at most 20%.", "lab_check": "This method missed its lab check. As a share of what measured polycrystals show for each boundary crossed, which is itself uncertain by up to twofold, the median resistance of clean coincidence boundaries was about 90% in Al, 20% in Cu and 20% in Ni. Against less certain measurements it was about 50% in Au and 80% in Mo. Aluminium's coherent twin resisted 9 times as much as in its one measurement, in each of two programs. Earlier studies by this method missed too, as real boundaries in bulk metals resisted more than the calculated ones.", "results": {"r²SCAN": {"specific_resistance_fOhm_m2": 0.52, "conductance_per_fOhm_m2": 0.9562, "perfect_crystal's_ballistic_conductance_per_fOhm_m2": 1.9, "percent_of_channels_reflected": 49.7, "program's_estimate_of_the_k_sum's_error_in_the_conductance_percent": 0.6}, "PBEsol": {"specific_resistance_fOhm_m2": 0.502, "conductance_per_fOhm_m2": 0.9771, "perfect_crystal's_ballistic_conductance_per_fOhm_m2": 1.92, "percent_of_channels_reflected": 49.1, "program's_estimate_of_the_k_sum's_error_in_the_conductance_percent": 0.6}, "LAK": {"specific_resistance_fOhm_m2": 0.54, "conductance_per_fOhm_m2": 0.9317, "perfect_crystal's_ballistic_conductance_per_fOhm_m2": 1.88, "percent_of_channels_reflected": 50.3, "program's_estimate_of_the_k_sum's_error_in_the_conductance_percent": 0.7}}, "range_across_methods_as_percent_of_their_mean": 7.3, "resistivity_that_one_such_boundary_across_a_line_every_10_nm_would_add_uOhm_cm": {"r²SCAN": 5.2, "PBEsol": 5.02, "LAK": 5.4}, "copper_calculated_likewise": {"boundary": "Σ5 (210)[001] symmetric tilt boundary", "specific_resistance_fOhm_m2": {"r²SCAN": 0.142, "PBEsol": 0.14, "LAK": 0.146}, "this_boundary's_over_that": {"r²SCAN": 3.7, "PBEsol": 3.6, "LAK": 3.7}}, "the_boundary": {"about": "In r²SCAN, for the clean boundary in the periodic bicrystal. A bond joins atoms within 3.99 Å. An atom is disturbed if its neighbours lie, as a root mean square, over a tenth of the shortest bond from their places in either grain.", "lattice_constants_A": [3.303, 3.303, 3.303], "energy_J_m2": 1.2, "excess_volume_A3_per_A2": 0.17, "repeat's_area_A2": 24.4, "the_boundary's_plane_is": "no mirror or glide plane", "disturbed_atoms_per_nm2": 24.6, "net_bonds_missing_per_nm2": 8.2, "shortest_distances_A": {"bicrystal": {"Nb–Nb": 2.58}, "bulk": {"Nb–Nb": 2.86}}}, "its_electrons": {"method": "r²SCAN", "percent_reflected_at_0.15_eV_below_the_Fermi_level_at_it_and_0.15_eV_above": [53, 50, 49], "least_and_most_Bader_charge_e": {"between_the_crystals": {"Nb": [-0.19, 0.15]}, "in_the_lower_crystal": {"Nb": 0.0}}}, "structure": {"repeat_in_the_plane_A": [[3.3034, 0.0, 0.0], [0.0, 7.3867, 0.0]], "lower_crystal": {"fills_the_heights_below_A": 3.037, "vectors_A": [[3.3034, 0.0, 0.0], [0.0, 7.3867, 0.0], [-1.6517, 2.216, 0.7387]], "atoms_A": [["Nb", 0.176, 3.693, 6.361]]}, "atoms_between_A": [["Nb", 0.179, 2.222, 3.413], ["Nb", 1.829, 4.434, 4.149], ["Nb", 0.169, 6.649, 4.891], ["Nb", 1.83, 1.469, 5.609], ["Nb", 0.185, 3.695, 6.357], ["Nb", 1.82, 5.928, 7.128], ["Nb", 0.172, 0.716, 7.823], ["Nb", 1.86, 2.956, 8.551], ["Nb", 0.199, 5.217, 9.341], ["Nb", 1.786, 7.372, 10.158], ["Nb", 0.207, 2.237, 10.638], ["Nb", 2.085, 4.539, 11.506], ["Nb", 0.0, 6.801, 12.722], ["Nb", 1.652, 1.751, 12.722], ["Nb", 1.219, 4.539, 13.938], ["Nb", 3.096, 2.237, 14.807], ["Nb", 1.518, 7.372, 15.287], ["Nb", 3.104, 5.217, 16.103], ["Nb", 1.443, 2.956, 16.893], ["Nb", 3.132, 0.716, 17.621], ["Nb", 1.483, 5.928, 18.316], ["Nb", 3.118, 3.695, 19.087], ["Nb", 1.473, 1.469, 19.835], ["Nb", 3.134, 6.649, 20.553], ["Nb", 1.475, 4.434, 21.296], ["Nb", 3.125, 2.222, 22.031]], "upper_crystal": {"fills_the_heights_above_A": 22.407, "vectors_A": [[-3.3034, 0.0, 0.0], [0.0, -7.3867, 0.0], [1.6517, -2.216, 0.7387]], "atoms_A": [["Nb", 3.127, 3.693, 19.083]]}}, "run_times": ["r²SCAN relaxation between two leads, in our DFT code (44 atoms): 80 s on 16 vCPUs (Intel Xeon 6975P-C).", "r²SCAN transmission in our DFT code (66 atoms): 513 s on 16 vCPUs (AMD EPYC 9R45).", "PBEsol transmission in our DFT code (66 atoms): 1,140 s on 16 vCPUs (Intel Xeon).", "LAK transmission in our DFT code (66 atoms): 1,102 s on 16 vCPUs (Intel Xeon 6975P-C)."]}